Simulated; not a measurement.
{"formula": "ReO2F3", "space_group": "P2_1/c", "property": "surface energy and band edges", "of": {"face": "(1 0 0)", "termination": "F, with O at 0.32 Å beneath it as cut"}, "method": {"name": "r²SCAN+rVV10 on a slab, with HSE06 for the band edges that are marked so", "program": "dft", "known_error": "In our tests on ten faces, ionisation energies were on average 0.4 eV off in HSE06 and 0.8 in r²SCAN, and up to 1.1 and 1.7 too low (MgO), and seven faces' affinities 0.3 and 0.4 eV off on average, and up to 0.9 and 1.2; the surface energy is untested."}, "notes": ["Layers, chains or molecules can stay where the learned potential left them, with forces under the limit, so the outer atoms' moves are unsure.", "The cut breaks no bond between nearest neighbours.", "The slab is bare and stoichiometric. A learned potential (PET-OMat) chose its cut and starting positions, from which r²SCAN+rVV10 relaxed it, with its middle held. A reconstruction may have been missed.", "The remaining notes are on the crystal's structure and ground state.", "The gap of a halide in r²SCAN+rVV10 is typically 25 to 35% too narrow, by our tests.", "With spin–orbit coupling a gap in r²SCAN+rVV10 is usually too narrow, so it needn't be nearer the real one than the gap without."], "values": {"surface_energy_J_per_m2": 0.15, "ionisation_energy_eV": 9.47, "electron_affinity_eV": 5.37, "ionisation_energy_hse06_eV": 10.34, "electron_affinity_hse06_eV": 5.04, "gap_at_face_eV": 4.1, "tensile_surface_stress_averaged_over_directions_N_per_m": 0.0, "outer_atoms_move_out_from_slab_middle_A": {"F": 0.01}}, "structure": {"cell": {"a": 5.363, "b": 4.817, "c": 12.336, "beta": 99.04}, "sites": [["Re", "4e", 0.1813, 0.2208, 0.3682], ["O", "4e", 0.2444, 0.0882, 0.9826], ["O", "4e", 0.3432, 0.5716, 0.9024], ["F", "4e", 0.0445, 0.0408, 0.2125], ["F", "4e", 0.1332, 0.6002, 0.1098], ["F", "4e", 0.4038, 0.1199, 0.7883]], "relaxed_in": "r²SCAN+rVV10", "starting_structure": "a calculated one from the Materials Project", "slab": {"atoms": 72, "thickness_A": 15.9, "surface_cell": {"a": 4.82, "b": 12.34, "gamma": 90.0}}}, "ground_state": {"method": "r²SCAN+rVV10", "program": "dft", "energy_above_hull_meV_per_atom": 0, "magnetic_order": "none"}, "notes_on_the_results": {"notes": ["The values leave out spin–orbit coupling, which takes the crystal's gap from 4.10 to 3.94 eV, and can move both band edges."]}, "run_times": {"this_property": ["The learned potential PET-OMat, first guess at the structure, which DFT may not use (24 atoms): 14 s on 4 vCPUs (AMD EPYC).", "The learned potential PET-OMat, screening and relaxations of candidate slabs, 4 runs: from 87 s (at most 128 atoms, 1 face) to 13 min (at most 128 atoms, 14 faces) on 16 vCPUs (AMD EPYC), summing to 29 min.", "r²SCAN+rVV10 relaxation in a fixed cell, 8 runs (cell with vacuum): from 9 s (24 atoms, 12 k-points, 5 steps) to 78 s (96 atoms, 4 k-points, 7 steps) on 16 vCPUs (AMD EPYC), summing to 5.2 min.", "r²SCAN+rVV10 single point, 11 runs: from 5 s (24 atoms, 20 k-points, cell with vacuum) to 57 s (96 atoms, 5 k-points, cell with vacuum) on 16 vCPUs, summing to 4.6 min.", "r²SCAN+rVV10 single point, 4 runs: from 17 s (24 atoms, 9 k-points, cell with vacuum) to 34 s (48 atoms, 3 k-points, cell with vacuum) on 4 vCPUs (Intel Xeon), summing to 92 s.", "r²SCAN+rVV10 single point with band energies, 4 runs (cell with vacuum): from 33 s (48 atoms, 20 k-points, bands at 38 k-points) to 2.1 min (144 atoms, 5 k-points, bands at 14 k-points) on 16 vCPUs (AMD EPYC), summing to 4.8 min.", "r²SCAN+rVV10 single point with band energies, 2 runs (24 atoms, bands at 1 k-point): 18 s (18 k-points) and 23 s (24 k-points) on 4 vCPUs (Intel Xeon).", "HSE06 single point with band energies (24 atoms, 18 k-points, bands at 5 k-points): 24 s on 16 vCPUs (AMD EPYC).", "HSE06 single point, 4 runs (cell with vacuum): from 13 s (24 atoms, 9 k-points) to 4.1 min (96 atoms, 3 k-points) on 16 vCPUs, summing to 8.1 min.", "Together these used 14 vCPU-hours.", "These runs were for 4 cuts of its faces together."]}}